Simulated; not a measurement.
{"formula": "Sr2Bi2Te5", "space_group": "P-3m1", "property": "refractive index and optical absorption", "method": {"name": "r²SCAN with spin–orbit coupling, by independent particles, with the shift that would give HSE06's gap without the coupling, and without excitons, local fields or phonons", "program": "dft"}, "notes": ["Optical spectrum by independent particles, in the DFT code with r²SCAN and spin–orbit coupling, on the structure that r²SCAN+rVV10 relaxed, without excitons, local fields or phonons. Each transition is smeared by 0.1 eV, which limits how well an onset is placed.", "The remaining notes are on the crystal's structure and ground state.", "Without spin–orbit coupling, the gap in r²SCAN+rVV10 of a compound of Pb, Bi or Po can be far wider than the real one, as it is in PbTe and Bi₂Te₃.", "With spin–orbit coupling a gap in r²SCAN+rVV10 is usually too narrow, so it needn't be nearer the real one than the gap without."], "caution": "Some of these results are doubtful; see the notes after them.", "structure": {"cell": {"a": 4.537, "c": 18.151}, "sites": [["Sr", "2d", "1/3", "2/3", 0.1095], ["Bi", "2c", 0, 0, 0.3306], ["Te", "1a", 0, 0, 0], ["Te", "2d", "1/3", "2/3", 0.4201], ["Te", "2d", "1/3", "2/3", 0.78]], "relaxed_in": "r²SCAN+rVV10", "starting_structure": "a calculated one, made by putting other elements into a structure from the Materials Project or the Crystallography Open Database and relaxing it with the learned potential PET-OMat"}, "values": {"refractive_index_at_589_nm": null, "onset_of_direct_absorption_at_1_per_μm_eV": null}, "ground_state": {"method": "r²SCAN+rVV10", "program": "dft", "energy_above_hull_meV_per_atom": 36, "magnetic_order": "none"}, "notes_on_the_results": {"notes": ["Since the unshifted direct gap with the coupling is so narrow, none of the figures in these notes is given as a value.", "Every transition is moved up by 0.19 eV, which without the coupling would make the least direct gap 1.08 eV, as in HSE06. The coupling narrows r²SCAN's least direct gap by 0.87 eV, to 0.02 eV, which the shift makes 0.21 eV. It narrows r²SCAN's band gap by 0.87 eV, and the same change turns the 1.08 eV in HSE06 into 0.21 eV.", "Averaged over polarisations, absorption reaches 1 per μm (10⁴ cm⁻¹) at 0.21 eV, which is at the band gap of 0.21 eV, and 10 per μm at 0.21 eV. At 589 nm (2.10 eV) it is 38 per μm.", "Some polarisation reaches 1 per μm at 0.21 eV, and at 0.70 eV all of them do, a spread of 0.49 eV. By axis, it is first reached at 0.21 eV across c and 0.70 eV along c.", "Up to 7 eV, the mean ε₂ has peaks of 15 at 2.5 eV and 14 at 4.0 eV.", "With the ions held, the mean permittivity is 65.56 in the static limit, for a long-wave index of 8.10 and a birefringence of 5.917. At 589 nm the mean refractive index is 4.04 (3.93 across c and 4.32 along c), with a birefringence of 0.390. That photon's energy lies above the direct gap, so the index there is the real part of a complex one, and can change fast with the wavelength. The mean index doesn't rise from 656 nm to 486, where it is 4.07 and 3.53, so it has no Abbe number.", "Sunlight (AM1.5G) offers 69.0 mA/cm² above the band gap of 0.21 eV, of which a film 500 nm thick on a mirror, with no reflection at its front, absorbs 68.6. With only the radiative loss of a perfect absorber with that gap, the film's efficiency would be 1.7%.", "Without the coupling, by the same functional and shift, absorption would reach 1 per μm at 1.44 eV, which is 0.36 eV above its band gap of 1.08 eV; the spread between polarisations would be 0.19 eV; at 589 nm the absorption would be 24 per μm and the index 4.56; the film's efficiency would be 24.8%.", "Local fields would lower the index and the absorption most for light polarised perpendicular to its layers. The shift exceeds the unshifted direct gap with the coupling, so the strength of the absorption near the edge is uncertain. With the coupling the unshifted direct gap is under 0.15 eV. In this sum one k-point at so narrow a gap stands for its whole cell of the mesh, or is missed, so the absorption near the edge and the permittivity can be out several times over."], "on_the_method": {"known_error": "Our tests don't cover a spectrum that fails its checks."}}, "run_times": {"this_property": ["r²SCAN single point, 2 runs (9 atoms): 7 s (36 k-points) and 12 s (144 k-points) on 4 vCPUs (AMD EPYC).", "r²SCAN single point with band energies (9 atoms, 98 k-points, bands at 71 k-points): 12 s on 16 vCPUs (AMD EPYC).", "r²SCAN single point with band energies (9 atoms, 98 k-points, bands at 7 k-points): 11 s on 4 vCPUs (AMD EPYC).", "HSE06 single point (9 atoms, 72 k-points): 19 s on 16 vCPUs (AMD EPYC).", "r²SCAN+SOC single point with band energies (9 atoms, 72 k-points, with a search for the band edges over many further k-points): 26 s on 16 vCPUs (AMD EPYC).", "r²SCAN+SOC ground state and band symmetries (9 atoms, 72 k-points): 40 s on 16 vCPUs (AMD EPYC).", "r²SCAN+SOC single point with independent-particle optics (9 atoms, 144 k-points, 3,888-point k-mesh for the optics, 132 empty bands): 25 min on 32 vCPUs (AMD EPYC).", "r²SCAN single point with independent-particle optics (9 atoms, 144 k-points, 3,888-point k-mesh for the optics, 66 empty bands): 3.1 min on 16 vCPUs (AMD EPYC).", "r²SCAN single point with independent-particle optics (9 atoms, 144 k-points, 66 empty bands): 3.5 min on 4 vCPUs (AMD EPYC).", "Together these used 15 vCPU-hours."]}}